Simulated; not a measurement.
{"material": "amorphous SiO₂/largely crystalline HfO₂ with an oxide layer of Eu, at 3.6×10¹⁴ cations/cm²", "family": "thinner and thicker dipole layers between amorphous silica and largely crystalline hafnia", "design": {"dopant": "Eu", "codopant": null, "share": 50, "cations": 4}, "added_cations_1e14_per_cm2": {"Eu": 3.63}, "method": "Learned potentials made this structure. NEP89 quenched the two films, and PET-MAD relaxed them, and then, with every mass set to 25 u, melted the middle of the stack at 5000 K, held it at 3200 K for 4.5 ps, cooled it to 1400 K in 9 ps and then to 100 K, and relaxed it. r²SCAN in VASP at 420 eV (PAW, Γ point, dipole correction) then relaxed it for up to 12 steps, towards 0.12 eV/Å. Atoms tagged 0 stayed where the potentials put them, and those tagged 2 moved as one body. A threshold shift is the vacuum step of a blank, which is the same stack with a layer of HfO₂, less this stack's. The learned potential is poor for open 4f shells, so it melted Y in place of Eu, and only the DFT relaxation tells the two apart. There Eu is trivalent, with its 4f electrons held in the core, so their levels are left out of the gap. Our DFT code has no PAW file of Eu, Gd or Yb with 4f in the core, so VASP calculated these cells. The undoped ones are our DFT code's. The blank's layer has as many cations as this one. What HSE06 adds to the blank is taken from a blank with eight. No cell was tested for whether bonds still join the silica to the hafnia.", "check_against_measurements": "At this dose the method failed its check. With La, Al and Y, mean shifts from the blank were 0.165 V off, where predicting no shift gives 0.166, though the three came out in the measured order. From the stack with no layer, which wasn't the check's zero, they were 0.05 V off. The measured values were interpolated or scaled from other doses, and the other elements and quantities are unchecked at this one. No measured shift was compared for Eu.", "limits": "There is no silicon channel, gate metal or fixed charge, and the layer was put at the interface by hand. The potentials have no explicit long-range electrostatics. PET-MAD's energies favour large dipoles more than r²SCAN's do, so it probably exaggerates differences between layers. The slab's free faces can set its gap. The melt's height is fixed by an assumed volume for each oxide, which the added thickness mostly repeats.", "note": "This is one small glass. Its step scatters from glass to glass by 0.6 to 1.2 V, depending on the layer, so only the mean of many is a prediction. A state's shares are of its weight inside VASP's PAW spheres, and another division would give other shares.", "zero_of_the_shifts": "The blank only adds HfO₂ to HfO₂, which should shift nothing, yet its vacuum step lies 0.21 ± 0.05 V from that of the stack with no layer, for an unknown cause. So the zero of these shifts is unsure by about that much, and those from the blank were mostly more negative than the measured ones.", "threshold_shift_of_all_cells_V": {"mean": -0.26, "standard_error": 0.078, "cells": 127, "mean_from_the_stack_with_no_layer": -0.049}, "r2SCAN": {"vacuum_step_hafnia_less_silica_eV": -0.058, "slab_gap_eV": 4.057, "highest_filled_state_shares": {"O": 0.95, "Si": 0.0, "Hf": 0.05, "Eu": 0.0}, "lowest_empty_state_shares": {"O": 0.37, "Si": 0.23, "Hf": 0.06, "Eu": 0.34}, "threshold_shift_V": -1.131, "largest_force_left_eV_per_angstrom": 0.197, "dopants": {"Eu": {"effective_coordination_number": 4.66, "oxygen_bond_angstrom": 2.257, "share_of_its_oxygens_on_Si": 0.25, "share_of_its_oxygens_on_Hf": 0.75}}, "Si_O_Si_bridges": 45, "oxygens_on_one_Si": 6, "O_O_bonds": 0}, "structure_from_the_learned_potentials": {"cell_angstrom": [10.5, 10.5, 28.0], "elements": "O O Si O O O O O O O Si O O O Si Si O O Si Si O O Si Si O O Si O Si Si O Si Si Si Si Si O Si Si O Si O Si O O O O O Si O O O O O O Si O O O O O O O Si O O Si O O O O O O Hf Hf Hf O O O Hf O O O O O Hf O O O Hf Hf Hf O O O Hf O O O O O Hf O O O O O O O Hf O O O O Hf O Hf O O Hf Hf O O O Hf O O O O O Hf O Hf Hf Hf Hf O Hf O O O Hf O Hf O O O O O Eu Eu O Eu Eu", "tags": "1010001011010010111101101000001110001111111110101111000010000010000101112211222121112211111212222121121221212212111112122111222222211112111222211111111111", "positions_angstrom": [[8.48, 8.872, 10.032], [10.096, 2.97, 6.124], [1.171, 9.652, 11.212], [10.276, 7.886, 8.247], [8.275, 9.634, 7.603], [0.673, 5.413, 7.365], [8.283, 4.772, 10.449], [6.567, 9.819, 5.458], [1.199, 6.148, 9.776], [1.102, 0.591, 11.913], [7.968, 6.648, 6.472], [4.594, 2.04, 11.048], [10.433, 0.871, 7.668], [6.603, 4.826, 8.465], [6.491, 7.297, 12.094], [10.237, 1.318, 6.113], [2.862, 3.656, 15.469], [0.513, 0.063, 14.423], [8.761, 1.745, 12.114], [2.122, 5.397, 10.934], [8.426, 7.992, 5.617], [7.189, 2.407, 12.325], [6.094, 2.717, 10.999], [3.906, 7.888, 8.023], [3.419, 6.389, 11.126], [9.047, 0.356, 5.489], [1.273, 0.52, 8.499], [5.052, 3.951, 6.643], [8.095, 9.594, 5.991], [8.754, 8.41, 8.555], [5.775, 4.305, 10.935], [3.799, 7.955, 11.076], [3.353, 2.529, 9.954], [2.573, 0.771, 5.959], [4.541, 2.48, 7.094], [5.128, 10.182, 6.124], [2.538, 8.868, 11.581], [0.778, 1.232, 13.382], [8.828, 9.149, 11.568], [7.831, 8.22, 12.421], [6.757, 5.254, 10.043], [5.098, 8.154, 12.058], [3.272, 2.259, 14.68], [2.739, 3.958, 10.384], [1.403, 5.239, 12.362], [2.347, 10.496, 7.395], [8.143, 4.02, 15.006], [4.578, 6.407, 7.874], [8.646, 3.313, 9.771], [9.475, 2.427, 10.82], [6.572, 6.764, 10.529], [7.186, 2.48, 9.755], [7.896, 7.128, 8.042], [5.435, 1.147, 6.806], [3.135, 2.264, 6.298], [9.962, 4.317, 7.086], [8.532, 0.186, 11.896], [4.354, 2.448, 8.7], [2.32, 7.533, 7.784], [6.473, 6.124, 6.115], [8.878, 5.3, 6.362], [1.109, 0.936, 5.278], [4.114, 8.419, 9.543], [0.96, 6.769, 8.259], [9.624, 3.639, 8.533], [4.681, 8.892, 7.009], [5.628, 5.337, 7.266], [2.064, 1.642, 9.438], [3.78, 10.468, 5.2], [10.398, 8.787, 11.808], [9.845, 2.1, 13.265], [0.951, 9.874, 9.615], [5.659, 5.674, 20.79], [6.914, 2.172, 22.371], [5.863, 5.72, 18.683], [3.331, 0.275, 17.356], [8.382, 5.676, 20.976], [5.66, 2.172, 20.789], [5.622, 0.423, 22.746], [6.758, 2.494, 14.758], [5.62, 7.428, 22.745], [9.765, 7.458, 19.134], [4.495, 4.021, 19.16], [7.246, 8.921, 17.042], [0.367, 3.924, 22.738], [9.498, 7.424, 21.264], [6.832, 2.54, 16.764], [4.477, 5.7, 17.151], [1.67, 3.704, 18.593], [0.295, 2.14, 18.694], [5.911, 9.165, 18.636], [6.916, 9.17, 22.371], [6.927, 0.512, 18.545], [3.134, 2.175, 20.985], [5.662, 9.169, 20.788], [9.497, 3.924, 21.263], [0.368, 0.423, 22.738], [7.214, 5.791, 17.096], [8.384, 9.173, 20.977], [4.487, 0.357, 19.141], [3.081, 0.882, 15.485], [4.246, 7.427, 21.276], [2.63, 7.362, 15.212], [8.064, 7.422, 22.794], [2.809, 3.924, 22.798], [9.866, 8.923, 16.948], [5.621, 3.926, 22.746], [9.685, 3.96, 19.12], [8.061, 3.924, 22.79], [1.659, 9.173, 22.371], [7.012, 3.913, 18.837], [0.367, 7.424, 22.738], [7.638, 0.836, 14.839], [4.205, 2.206, 17.383], [3.291, 4.061, 17.453], [9.744, 0.333, 19.093], [5.814, 2.196, 18.649], [0.41, 5.668, 20.782], [4.498, 7.407, 19.09], [1.66, 5.672, 22.37], [6.916, 5.674, 22.371], [1.747, 7.406, 18.777], [9.596, 2.305, 17.101], [4.497, 9.106, 17.157], [9.497, 0.425, 21.265], [3.132, 9.176, 20.985], [2.808, 0.424, 22.8], [3.133, 5.676, 20.984], [0.407, 2.172, 20.783], [8.063, 0.422, 22.793], [4.248, 0.425, 21.276], [7.048, 7.418, 19.079], [8.406, 7.38, 17.589], [0.588, 9.191, 18.615], [3.192, 7.4, 17.285], [4.248, 3.926, 21.274], [1.927, 5.627, 17.006], [8.366, 4.023, 17.295], [6.749, 6.111, 13.13], [0.409, 9.169, 20.783], [8.38, 2.173, 20.977], [1.661, 2.173, 22.37], [2.806, 7.424, 22.798], [0.603, 5.627, 18.612], [1.962, 9.162, 17.026], [9.704, 5.675, 17.18], [1.682, 0.652, 18.468], [4.814, 2.454, 14.214], [2.031, 2.247, 13.589], [8.349, 0.36, 16.843], [0.786, 8.619, 15.19], [10.355, 6.637, 14.499], [8.745, 5.528, 13.639], [1.794, 5.517, 14.556]]}, "structure_after_r2SCAN": {"cell_angstrom": [10.5, 10.5, 28.0], "elements": "O O Si O O O O O O O Si O O O Si Si O O Si Si O O Si Si O O Si O Si Si O Si Si Si Si Si O Si Si O Si O Si O O O O O Si O O O O O O Si O O O O O O O Si O O Si O O O O O O Hf Hf Hf O O O Hf O O O O O Hf O O O Hf Hf Hf O O O Hf O O O O O Hf O O O O O O O Hf O O O O Hf O Hf O O Hf Hf O O O Hf O O O O O Hf O Hf Hf Hf Hf O Hf O O O Hf O Hf O O O O O Eu Eu O Eu Eu", "tags": "1010001011010010111101101000001110001111111110101111000010000010000101112211222121112211111212222121121221212212111112122111222222211112111222211111111111", "positions_angstrom": [[8.448, 8.854, 10.027], [10.096, 2.97, 6.124], [1.107, 9.641, 11.206], [10.276, 7.886, 8.247], [8.275, 9.634, 7.603], [0.673, 5.413, 7.365], [8.232, 4.686, 10.485], [6.567, 9.819, 5.458], [1.166, 6.16, 9.763], [0.932, 0.578, 11.893], [7.968, 6.648, 6.472], [4.504, 2.013, 11.024], [10.433, 0.871, 7.668], [6.603, 4.826, 8.465], [6.417, 7.26, 12.095], [10.237, 1.318, 6.113], [2.559, 3.513, 15.52], [0.189, 0.002, 14.357], [8.589, 1.666, 12.068], [2.108, 5.402, 10.89], [8.426, 7.992, 5.617], [7.048, 2.352, 12.244], [6.0, 2.682, 10.924], [3.906, 7.888, 8.023], [3.388, 6.418, 11.058], [9.047, 0.356, 5.489], [1.273, 0.52, 8.499], [5.052, 3.951, 6.643], [8.095, 9.594, 5.991], [8.754, 8.41, 8.555], [5.701, 4.276, 10.897], [3.757, 7.986, 11.055], [3.313, 2.539, 9.928], [2.573, 0.771, 5.959], [4.541, 2.48, 7.094], [5.128, 10.182, 6.124], [2.5, 8.899, 11.562], [0.536, 1.186, 13.364], [8.769, 9.081, 11.577], [7.789, 8.126, 12.41], [6.72, 5.224, 10.052], [5.057, 8.162, 12.029], [2.98, 2.14, 14.705], [2.729, 3.991, 10.295], [1.375, 5.198, 12.284], [2.347, 10.496, 7.395], [7.759, 3.845, 15.012], [4.578, 6.407, 7.874], [8.589, 3.251, 9.725], [9.341, 2.274, 10.748], [6.544, 6.735, 10.522], [7.093, 2.474, 9.666], [7.896, 7.128, 8.042], [5.435, 1.147, 6.806], [3.135, 2.264, 6.298], [9.962, 4.317, 7.086], [8.4, 0.098, 11.93], [4.354, 2.448, 8.7], [2.32, 7.533, 7.784], [6.473, 6.124, 6.115], [8.878, 5.3, 6.362], [1.109, 0.936, 5.278], [4.097, 8.459, 9.527], [0.96, 6.769, 8.259], [9.624, 3.639, 8.533], [4.681, 8.892, 7.009], [5.628, 5.337, 7.266], [2.028, 1.664, 9.411], [3.78, 10.468, 5.2], [10.35, 8.742, 11.793], [9.633, 2.116, 13.218], [0.943, 9.87, 9.602], [5.163, 5.536, 20.751], [6.418, 2.034, 22.333], [5.393, 5.57, 18.665], [2.862, 0.142, 17.347], [7.886, 5.538, 20.938], [5.163, 2.035, 20.751], [5.126, 0.285, 22.708], [6.412, 2.34, 14.769], [5.124, 7.291, 22.707], [9.267, 7.327, 19.104], [4.021, 3.89, 19.15], [6.75, 8.763, 17.04], [-0.129, 3.787, 22.699], [9.002, 7.286, 21.226], [6.406, 2.338, 16.742], [4.005, 5.568, 17.162], [1.172, 3.578, 18.578], [-0.173, 2.015, 18.674], [5.421, 9.018, 18.621], [6.42, 9.033, 22.333], [6.422, 0.356, 18.549], [2.638, 2.037, 20.947], [5.166, 9.032, 20.749], [9.0, 3.786, 21.225], [-0.128, 0.286, 22.7], [6.742, 5.633, 17.09], [7.888, 9.036, 20.939], [3.985, 0.204, 19.115], [2.755, 0.738, 15.456], [3.75, 7.289, 21.237], [2.271, 7.293, 15.239], [7.567, 7.285, 22.756], [2.312, 3.787, 22.759], [9.398, 8.751, 16.919], [5.124, 3.789, 22.708], [9.187, 3.836, 19.089], [7.565, 3.786, 22.751], [1.162, 9.035, 22.333], [6.521, 3.756, 18.791], [-0.13, 7.286, 22.7], [7.281, 0.689, 14.749], [3.734, 2.072, 17.412], [2.823, 3.933, 17.493], [9.264, 0.201, 19.053], [5.34, 2.05, 18.637], [-0.086, 5.53, 20.743], [4.007, 7.275, 19.074], [1.164, 5.534, 22.331], [6.419, 5.536, 22.332], [1.241, 7.278, 18.763], [9.168, 2.212, 17.069], [4.016, 8.974, 17.152], [9.001, 0.287, 21.227], [2.635, 9.039, 20.947], [2.311, 0.287, 22.762], [2.636, 5.538, 20.945], [-0.09, 2.034, 20.745], [7.567, 0.285, 22.754], [3.752, 0.287, 21.238], [6.553, 7.267, 19.052], [7.908, 7.23, 17.576], [0.093, 9.053, 18.594], [2.729, 7.278, 17.32], [3.752, 3.789, 21.236], [1.485, 5.506, 17.019], [7.92, 3.89, 17.287], [6.584, 6.043, 13.105], [-0.088, 9.032, 20.745], [7.884, 2.036, 20.939], [1.164, 2.036, 22.331], [2.31, 7.287, 22.76], [0.118, 5.501, 18.586], [1.492, 9.032, 17.044], [9.234, 5.55, 17.152], [1.187, 0.549, 18.398], [4.494, 2.344, 14.181], [1.757, 2.217, 13.601], [7.907, 0.217, 16.84], [0.349, 8.484, 15.138], [10.072, 6.39, 14.419], [8.538, 5.197, 13.524], [1.59, 5.391, 14.514]]}, "run_times": ["melt and quench of 2 cells with the learned potential PET-MAD, 64 runs (154 atoms): 1,886 to 5,614 s each on 4 vCPUs (AMD EPYC, Intel Xeon).", "r²SCAN relaxation in VASP, 127 runs (154 atoms): 874 to 3,984 s each on 16 vCPUs (AMD EPYC, Intel Xeon).", "HSE06 single point in VASP, 4 runs (154 atoms): 1,485 to 1,872 s each on 16 vCPUs (AMD EPYC, Intel Xeon)."]}